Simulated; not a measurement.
{"formula": "SrZnCo2F8", "space_group": "P2/m", "property": "relaxed structure and formation energy", "method": {"name": "r²SCAN+U (U = 2.3 eV on Co)", "program": "dft", "known_error": "On oxides and halides with a U in our tests, it missed measured formation enthalpies by 0.03 eV per atom and volumes by 1% on average. Its competing phases and elements may have used one too. Put on one zero, their energies agreed within 0.13 meV per atom in nine of ten, but about one magnetic run in fifty ended in another state."}, "notes": ["A learned potential took the relaxation's first steps, and DFT finished it. No distortion of lower symmetry was looked for, except any that an order of spins or orbitals brings, so the crystal may be unstable against one.", "The hull is built from a list of measured and predicted phases of these elements, in the same method. Most of those were relaxed by a learned potential and then loosely by DFT, which in a few left the potential's cell as it was.", "The energies of the metals with a U, and of O₂, F₂ and Cl₂, each have a shift that is fitted to measured formation enthalpies.", "In our tests on fluorides of Cr and Co, the method favoured the metal's higher valence by about 0.2 eV per metal atom, which bears on the energy above the hull.", "A label such as F1 counts that element's sites, in the structure's order.", "The formation energy is relative to fcc Sr (ferromagnetic in r²SCAN, unlike the real metal; the moments lower that metal by about 8 meV per Sr atom), hcp Zn, Co's fitted energy and F₂'s fitted energy.", "Our list of phases has no other structure of this formula, so none was compared.", "Its gap is called direct or indirect in the zone of the magnetic cell, which is twice as large as the crystal's primitive cell and folds its bands.", "In our tests on five chlorides and bromides, the gap in r²SCAN with a U was up to 1.5 eV too narrow. We have tested no fluoride, whose gap may be several eV too narrow.", "r²SCAN+U can choose the wrong magnetic order, or give one to a crystal that really has none."], "caution": "Some of these results are doubtful; see the notes after them.", "structure": {"cell": {"a": 4.836, "b": 6.668, "c": 4.927, "beta": 91.71}, "sites": [["Sr", "1a", 0, 0, 0], ["Zn", "1b", 0, 0.5, 0], ["Co", "2l", 0.5, 0.2643, 0.5], ["F", "2m", 0.3679, 0, 0.7004], ["F", "2n", 0.3194, 0.5, 0.7124], ["F", "4o", 0.1858, 0.2845, 0.2267]], "relaxed_in": "r²SCAN+U (U = 2.3 eV on Co)", "before_relaxation": {"source": "a calculated one from the Alexandria database", "space_group": "P2/m", "cell": {"a": 4.957, "b": 6.732, "c": 4.99, "beta": 91.82}, "sites": [["Sr", "1a", 0, 0, 0], ["Zn", "1b", 0, 0.5, 0], ["Co", "2l", 0.5, 0.2637, 0.5], ["F", "2m", 0.3402, 0, 0.6779], ["F", "2n", 0.308, 0.5, 0.6981], ["F", "4o", 0.2029, 0.2824, 0.2125]]}}, "values": {"formation_energy_eV_per_atom": -2.822, "energy_above_hull_meV_per_atom": 75, "band_gap_eV": 3.98, "gap_is_direct": true, "least_direct_gap_eV": 3.98, "density_g_per_cm3": 4.42, "volume_Å3_per_atom": 13.23, "magnetic_order": "antiferromagnetic", "kind_of_order_is_decided_in_this_method": true, "net_moment_μB_per_formula_unit": 0.0, "dimensions_of_bonding": 3, "is_polar": false, "nearest_neighbours_Å": {"Co–F": 2.0, "Zn–F": 2.01, "Sr–F": 2.35}, "neighbours": {"Sr": "6 F (2 at 2.35 and 4 at 2.37 Å) [SrF₆ octahedron, angles 73 to 107°]", "Zn": "6 F (4 at 2.01 and 2 at 2.13 Å) [ZnF₆ octahedron]", "Co": "6 F (2 at 2.00, 2 at 2.09 and 2 at 2.13 Å) [CoF₆ octahedron, angles 68 to 105°]", "F1": "2 Co at 2.13 Å (112° apart) and 1 Sr at 2.35 Å", "F2": "2 Co at 2.09 Å and 1 Zn at 2.13 Å", "F3": "1 Co at 2.00 Å, 1 Zn at 2.01 Å (Co–F–Zn 137°) and 1 Sr at 2.37 Å"}, "shortest_distances_of_other_pairs_Å": {"Co–Co": 3.14, "Sr–Zn": 3.33, "Zn–Co": 3.75, "Sr–Co": 3.83}, "lowest_mixture_of_other_formulas": [{"formula": "CoF2", "space_group": "P4_2/mnm", "share_of_atoms": 0.5, "formation_energy_eV_per_atom": -2.363, "structure_is_from": "the Materials Project"}, {"formula": "SrF2", "space_group": "Fm-3m", "share_of_atoms": 0.25, "formation_energy_eV_per_atom": -4.254, "structure_is_from": "the Materials Project"}, {"formula": "ZnF2", "space_group": "P4_2/mnm", "share_of_atoms": 0.25, "formation_energy_eV_per_atom": -2.605, "structure_is_from": "the Materials Project"}], "energy_above_that_mixture_meV_per_atom": 75}, "notes_on_the_results": {"notes": ["Through its 6 F, Sr shares edges with 2 Zn, and corners with 8 Co. Through its 6 F, Zn shares edges with 2 Sr, and corners with 8 Co. Through its 6 F, Co shares edges with 2 Co, and corners with 4 Sr and 4 Zn.", "Occupations of the d shells' natural orbitals, out of 1 for each spin, with U = 2.3 eV on Co: Co, majority 1.00 × 5 and minority 1.00 × 2, 0.09, 0.07, 0.03.", "The electrons with a U may settle in several states, and this is the lowest that a search found in this cell."]}, "run_times": {"relaxation_and_ground_state": ["The learned potential PET-OMat, first guess at the structure, which DFT may not use (12 atoms): 10 s on 4 vCPUs (Intel Xeon).", "r²SCAN+U single point, 19 runs: from 10 s (12 atoms, 60 k-points, light settings) to 29 s (12 atoms, 60 k-points, spin-polarised, light settings) on 4 vCPUs (AMD EPYC), summing to 5.5 min.", "r²SCAN+U single point, 12 runs (spin-polarised): from 8 s (24 atoms, 36 k-points, light settings) to 31 s (12 atoms, 240 k-points) on 16 vCPUs (AMD EPYC), summing to 3.0 min.", "r²SCAN+U search for the lowest filling of the orbitals, 2 runs (spin-polarised, light settings): 22 s (24 atoms, 12 k-points) and 2.6 min (12 atoms, 20 k-points) on 4 vCPUs (AMD EPYC).", "r²SCAN+U relaxation (12 atoms, 60 k-points, spin-polarised, 9 steps): 24 s on 16 vCPUs (AMD EPYC).", "r²SCAN+U single point with band energies, 2 runs (24 atoms, 120 k-points, spin-polarised): 21 s (bands at 5 k-points) and 53 s (bands at 88 k-points) on 16 vCPUs (AMD EPYC).", "Together these used 1.8 vCPU-hours."]}}